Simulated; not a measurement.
{"material": "AlN with Zn on 4.17% of the cation sites and V on 2.08% of the cation sites, stress-free", "series": ["AlN with 2 X on cation sites and 1 V on cation sites, in a cell of 48 formula units, stress-free: the element X changes", "AlN with 2 Zn on cation sites and 1 X on cation sites, in a cell of 48 formula units, stress-free: the element X changes", "AlN with 2n Zn on cation sites and n V on cation sites, in a cell of 48 formula units, stress-free: the number n changes"], "method": "Plane-wave PAW DFT in our DFT code, with static nuclei, in a neutral periodic cell of 48 formula units, Al45Zn2VN48. Structures were searched with the learned potential PET-MAD, which also proposed the steps, and relaxed on r²SCAN+rVV10's forces at the k-point (¼, ¼, ¼). Values in r²SCAN, PBEsol and LDA are each relaxed again in that functional, on its own lattice, and HSE06's are single points on the r²SCAN+rVV10 structures. Energies, gaps and charges are taken on four k-points that include Γ, after a search for lower electronic states, which also tries spin in the main method, and in the others if the gap is narrow. A gap is between the last filled and the first empty level there, a defect's included. The smooth cutoff is centred at 570 eV, or 510 eV in HSE06. The cell's size and c/a are free, and it keeps its hexagonal or cubic shape. The cations are in one fixed quasi-random arrangement. Coordinations are Hoppe's effective ones, with their weighted bond lengths. The layered structure is the wurtzite's own cell, relaxed with each column's mean buckling held at zero, so it needn't be a minimum. Rock salt and zinc blende have a quasi-random arrangement of their own. Two cells' levels are lined up by the mean electrostatic potential at their N atoms. There is no vibrational, surface or interface energy.", "known_errors": ["The checks against measurements give mean differences, for r²SCAN+rVV10 unless another method is named. Our marks were set beforehand. A value's is in brackets, and changes between compositions or stresses have to be within 50% of their size, with 80% going the right way.", "The lattice constant a, against AlScN and GaScN films: 0.8% off on 13 values (mark 1%); the changes are 31% off; 9 of 9 go the right way. This met our marks.", "The ratio c/a, against AlScN, AlBN, GaScN and ZnMgO films: 0.9% off on 20 values (mark 1.5%); the changes are 33% off; 12 of 12 go the right way. This met our marks.", "The HSE06 gap, against AlScN, AlBN, AlYN and ZnMgO films: 12% off on 13 values (mark 10%); the changes are 39% off; 7 of 8 go the right way. This missed our marks.", "The dopant's share past which rock salt is lower than wurtzite, against where it first appears in films: 33% off on 4 values (mark 25%). This missed our marks. It's 49% against 35 to 40% in AlScN, 37% against 58% in ZnMgO, and 19% against 30% in AlCrN.", "Other dopants weren't checked, nor the effects of vacancies or strain.", "VASP's r²SCAN+rVV10 differs by 1% on 7 energies (of 339 meV per formula unit on average).", "In undoped crystals, on 33 energies (of 350 meV per formula unit on average), the differences from the RPA are 3% for r²SCAN+rVV10, 5% for r²SCAN, 9% for PBEsol, 6% for LDA and 4% for HSE06.", "A doped cell's stress-free phases are searched twice, the second time harder. So a lower form may remain.", "Another quasi-random arrangement of the dopants changed 36 energies between phases by 5% on average, and 27 meV per formula unit at most."], "energy_over_the_wurtzite_phase_meV_per_formula_unit": {"layered hexagonal (held flat)": {"r²SCAN+rVV10": 209.0, "r²SCAN": 219.1, "PBEsol": 176.6, "LDA": 173.3, "HSE06": 209.0, "methods_agree_on_the_sign": "yes"}, "rock salt": {"r²SCAN+rVV10": 314.4, "r²SCAN": 356.5, "PBEsol": 224.9, "LDA": 211.0, "HSE06": 310.9, "methods_agree_on_the_sign": "yes"}, "zinc blende": {"r²SCAN+rVV10": 54.2, "r²SCAN": 54.5, "PBEsol": 49.8, "LDA": 50.5, "HSE06": 58.7, "methods_agree_on_the_sign": "yes"}}, "lowest_of_these": {"r²SCAN+rVV10": "wurtzite", "r²SCAN": "wurtzite", "PBEsol": "wurtzite", "LDA": "wurtzite", "HSE06": "wurtzite"}, "changes": {"from": "AlN, stress-free", "the layered hexagonal (held flat) phase's energy over the wurtzite phase's, in meV per formula unit": {"r²SCAN+rVV10": -8.4, "r²SCAN": -8.3, "PBEsol": -8.1, "LDA": -7.9, "HSE06": -6.9, "methods_agree_on_the_sign": "yes"}, "the rock salt phase's energy over the wurtzite phase's, in meV per formula unit": {"r²SCAN+rVV10": 13.5, "r²SCAN": 14.3, "PBEsol": 16.2, "LDA": 17.0, "HSE06": 20.5, "methods_agree_on_the_sign": "yes"}, "the zinc blende phase's energy over the wurtzite phase's, in meV per formula unit": {"r²SCAN+rVV10": 6.3, "r²SCAN": 6.2, "PBEsol": 5.3, "LDA": 5.4, "HSE06": 6.4, "methods_agree_on_the_sign": "yes"}, "the wurtzite phase's gap, in eV": {"r²SCAN+rVV10": -3.26, "r²SCAN": -3.27, "PBEsol": -2.69, "LDA": -3.02, "HSE06": -2.97, "methods_agree_on_the_sign": "yes"}, "the wurtzite phase's last filled and first empty levels, in eV": {"HSE06": [0.47, -2.5]}}, "phases": {"wurtzite": {"search": "PET-MAD relaxed 51 starts, of which 51 kept this phase, and r²SCAN+rVV10 refined 2.", "r²SCAN+rVV10": {"a_A": 3.112, "c_A": 4.984, "c_over_a": 1.601, "mean_u": 0.3817, "least_and_most_buckling_of_a_column_A": [0.53, 0.63], "volume_per_cation_site_A3": 20.91, "by_element": {"Al": {"coordination": 4.0, "bond_A": 1.888, "bader_charge_e": 2.5}, "Zn": {"coordination": 4.0, "bond_A": 2.02, "bader_charge_e": 1.09}, "V": {"coordination": 4.0, "bond_A": 1.823, "bader_charge_e": 2.02}, "N": {"coordination": 3.9, "bond_A": 1.89, "bader_charge_e": -2.43}}}, "r²SCAN": {"a_A": 3.116, "c_A": 4.991}, "PBEsol": {"a_A": 3.121, "c_A": 4.993}, "LDA": {"a_A": 3.096, "c_A": 4.953}, "gap_eV": {"r²SCAN+rVV10": 1.63, "r²SCAN": 1.63, "PBEsol": 1.42, "LDA": 1.4, "HSE06": 2.66}}, "layered hexagonal (held flat)": {"r²SCAN+rVV10": {"a_A": 3.293, "c_A": 4.166, "c_over_a": 1.265, "mean_u": 0.5, "least_and_most_buckling_of_a_column_A": [0.0, 0.0], "volume_per_cation_site_A3": 19.56, "by_element": {"Al": {"coordination": 4.6, "bond_A": 1.944, "bader_charge_e": 2.53}, "Zn": {"coordination": 4.7, "bond_A": 2.058, "bader_charge_e": 1.16}, "V": {"coordination": 4.3, "bond_A": 1.877, "bader_charge_e": 2.03}, "N": {"coordination": 4.6, "bond_A": 1.945, "bader_charge_e": -2.46}}}, "r²SCAN": {"a_A": 3.297, "c_A": 4.173}, "PBEsol": {"a_A": 3.304, "c_A": 4.174}, "LDA": {"a_A": 3.279, "c_A": 4.133}, "gap_eV": {"r²SCAN+rVV10": 0.79, "r²SCAN": 0.8, "PBEsol": 0.63, "LDA": 0.61, "HSE06": 1.67}, "last_filled_and_first_empty_levels'_shifts_from_the_wurtzite_phase_eV": {"HSE06": [0.84, -0.15]}}, "rock salt": {"search": "PET-MAD relaxed 51 starts, of which 51 kept this phase, and r²SCAN+rVV10 refined 2.", "r²SCAN+rVV10": {"a_A": 4.05, "volume_per_cation_site_A3": 16.61, "by_element": {"Al": {"coordination": 6.0, "bond_A": 2.02, "bader_charge_e": 2.54}, "V": {"coordination": 5.7, "bond_A": 1.976, "bader_charge_e": 2.08}, "Zn": {"coordination": 6.0, "bond_A": 2.121, "bader_charge_e": 1.22}, "N": {"coordination": 5.9, "bond_A": 2.022, "bader_charge_e": -2.48}}}, "r²SCAN": {"a_A": 4.055}, "PBEsol": {"a_A": 4.06}, "LDA": {"a_A": 4.026}, "gap_eV": {"r²SCAN+rVV10": 0.62, "r²SCAN": 0.65, "PBEsol": 0.47, "LDA": 0.43, "HSE06": 1.42}, "last_filled_and_first_empty_levels'_shifts_from_the_wurtzite_phase_eV": {"HSE06": [0.68, -0.55]}}, "zinc blende": {"search": "PET-MAD relaxed 51 starts, of which 51 kept this phase, and r²SCAN+rVV10 refined 2.", "r²SCAN+rVV10": {"a_A": 4.377, "volume_per_cation_site_A3": 20.96, "by_element": {"Al": {"coordination": 4.0, "bond_A": 1.889, "bader_charge_e": 2.49}, "V": {"coordination": 4.0, "bond_A": 1.82, "bader_charge_e": 2.0}, "Zn": {"coordination": 4.0, "bond_A": 2.015, "bader_charge_e": 1.07}, "N": {"coordination": 3.9, "bond_A": 1.891, "bader_charge_e": -2.42}}}, "r²SCAN": {"a_A": 4.382}, "PBEsol": {"a_A": 4.387}, "LDA": {"a_A": 4.352}, "gap_eV": {"r²SCAN+rVV10": 0.77, "r²SCAN": 0.77, "PBEsol": 0.62, "LDA": 0.59, "HSE06": 1.82}, "last_filled_and_first_empty_levels'_shifts_from_the_wurtzite_phase_eV": {"HSE06": [0.77, -0.08]}}}, "r²SCAN+rVV10_structure_of_the_wurtzite_phase": {"cell_A": [[9.337, 0.0, 0.0], [0.0, 10.781, 0.0], [0.0, 0.0, 9.968]], "fractional_positions": {"Al": "0.0002 0.0007 0.9997; 0.1670 0.2502 0.9991; 0.0006 0.1667 0.2502; 0.1661 0.4148 0.2508; 0.0020 0.0003 0.5005; 0.1680 0.2502 0.5001; 0.0007 0.1673 0.7495; 0.1678 0.4167 0.7495; 0.0006 0.4993 0.9987; 0.1664 0.7503 0.9992; 0.0044 0.6638 0.2524; 0.1664 0.9169 0.2513; 0.0000 0.4986 0.5024; 0.1659 0.7512 0.5013; 0.0006 0.6657 0.7491; 0.1664 0.9173 0.7514; 0.3330 0.0003 0.9971; 0.5003 0.2502 0.0004; 0.3327 0.1664 0.2504; 0.4946 0.4139 0.2501; 0.4985 0.2487 0.5008; 0.3344 0.1659 0.7504; 0.3332 0.4994 0.0003; 0.5001 0.7494 0.9939; 0.3288 0.6642 0.2522; 0.5006 0.9219 0.2524; 0.3323 0.4994 0.5016; 0.4945 0.7535 0.5010; 0.3320 0.6661 0.7489; 0.4996 0.9177 0.7505; 0.6670 0.0007 0.9992; 0.8329 0.2495 0.9988; 0.6666 0.1672 0.2508; 0.8387 0.4141 0.2518; 0.6660 0.0003 0.5015; 0.8335 0.2483 0.5008; 0.6653 0.1666 0.7492; 0.8332 0.4168 0.7490; 0.6666 0.4998 0.9941; 0.8337 0.7504 0.9939; 0.8331 0.9223 0.2529; 0.6672 0.4942 0.5015; 0.8385 0.7534 0.5011; 0.6674 0.6666 0.7478; 0.8341 0.9181 0.7495", "Zn": "0.3321 0.0015 0.5034; 0.4992 0.4160 0.7511", "V": "0.6672 0.6669 0.2485", "N": "0.9989 0.9999 0.1898; 0.1655 0.2498 0.1892; 0.0000 0.1668 0.4404; 0.1648 0.4177 0.4399; 0.9999 0.0007 0.6914; 0.1667 0.2501 0.6912; 0.9997 0.1669 0.9406; 0.1666 0.4171 0.9410; 0.9998 0.5001 0.1899; 0.1662 0.7491 0.1897; 0.9987 0.6648 0.4411; 0.1564 0.9111 0.4369; 0.9999 0.4994 0.6921; 0.1653 0.7509 0.6918; 0.9993 0.6665 0.9413; 0.1648 0.9159 0.9430; 0.3336 0.9985 0.1891; 0.5013 0.2492 0.1912; 0.3325 0.1767 0.4356; 0.5008 0.4181 0.4391; 0.3326 0.9985 0.7059; 0.5002 0.2404 0.6874; 0.3336 0.1678 0.9428; 0.5007 0.4176 0.9564; 0.3313 0.5004 0.1921; 0.5048 0.7461 0.1917; 0.3330 0.6672 0.4400; 0.5105 0.9117 0.4367; 0.3236 0.5053 0.6875; 0.5008 0.7497 0.6902; 0.3334 0.6670 0.9416; 0.5018 0.9151 0.9432; 0.6675 0.0004 0.1895; 0.8330 0.2507 0.1900; 0.6677 0.1663 0.4401; 0.8339 0.4154 0.4396; 0.6678 0.9987 0.6919; 0.8334 0.2501 0.6911; 0.6669 0.1664 0.9407; 0.8331 0.4169 0.9416; 0.6685 0.5061 0.1940; 0.8294 0.7481 0.1925; 0.6678 0.6662 0.4302; 0.8335 0.9174 0.4410; 0.6772 0.5063 0.6858; 0.8339 0.7513 0.6900; 0.6675 0.6669 0.9405; 0.8336 0.9162 0.9414"}}, "run_times": ["one phase's search with PET-MAD, and its r²SCAN+rVV10 relaxations in our DFT code, 6 runs (96 atoms): 116 to 209 s each on 8 vCPUs (AMD EPYC, Intel Xeon).", "one route's r²SCAN+rVV10 relaxations and elastic bands in our DFT code, with starts and steps from PET-MAD (96 atoms): 1,586 s on 8 vCPUs (Intel Xeon).", "r²SCAN+rVV10 single points in our DFT code, with a search for lower electronic states and Bader charges (96 atoms): 750 s on 8 vCPUs (Intel Xeon).", "the phases, bands and saddle relaxed again in r²SCAN, in our DFT code, with steps from PET-MAD (96 atoms): 735 s on 8 vCPUs (Intel Xeon).", "r²SCAN single points in our DFT code, with a search for lower electronic states (96 atoms): 363 s on 8 vCPUs (Intel Xeon).", "the phases, bands and saddle relaxed again in PBEsol, in our DFT code, with steps from PET-MAD (96 atoms): 787 s on 8 vCPUs (Intel Xeon).", "PBEsol single points in our DFT code, with a search for lower electronic states (96 atoms): 413 s on 8 vCPUs (Intel Xeon).", "the phases, bands and saddle relaxed again in LDA, in our DFT code, with steps from PET-MAD (96 atoms): 232 s on 8 vCPUs (AMD EPYC).", "LDA single points in our DFT code, with a search for lower electronic states (96 atoms): 627 s on 8 vCPUs (Intel Xeon).", "HSE06 single points in our DFT code, with a search for lower electronic states (96 atoms): 2,837 s on 16 vCPUs (Intel Xeon)."]}